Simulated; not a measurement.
{"fragment": "IrF6", "formula": "IrF6", "covered_by": "N(CH3)2*, 6 in the cell, or 3.8 a nm²", "face": "IrSi(011)", "about": "Part of a network of reactions for the thermal atomic layer deposition of IrSi on itself. The slab was cut from the crystal at rev-vdW-DF2's lattice (a = 5.556, b = 3.295, c = 6.265 Å), and is 7.4 Å thick, with its lowest 50% of atoms held and Si outermost. In rev-vdW-DF2 it had the lowest surface energy, by only 1 to 3%, of 38 endings of 9 low-index faces that aren't polar, each in its smallest cell, at chemical potentials midway between those of the film's equilibria with its two neighbouring solids. In rev-vdW-DF2's tests of this slab with Cl, CO and an adatom, a finer k-mesh than the energies' moved an energy of adsorption by up to 0.03 eV (1.6%), and more held layers by 0.07 eV (4.1%), where the percentages are of those energies' mean size.", "method": "Plane-wave PAW DFT in our DFT code. rev-vdW-DF2 made the structures and vibrations, from starts that learned potentials proposed, and r²SCAN+rVV10, optB88-vdW and RPBE are single points on those structures. optB88-vdW is close kin to rev-vdW-DF2, so their agreement shows little. RPBE has no dispersion, so it binds large fragments too weakly, to the slab and to each other. A star marks what is adsorbed. Energies are electronic, with no zero-point energy unless they say so. PET-MAD ran with D3 dispersion. The slab is Ir48Si48, with its lowest 48 atoms held, in a cell of 1.57 nm² by 25 Å, with a dipole correction. Its k-mesh is 2×2 shifted for structures and 2×2 shifted for energies, which are extrapolated from a Gaussian smearing of 0.2 eV. Each energy had a search for lower electronic states. rev-vdW-DF2's also tested for a magnet, and the other methods have spin only where it found one. In a bond or a structure the slab's atoms are marked (s) and the layer's (l), and z is from the slab's highest atom under the layer alone. Atoms count as bonded within 1.22 times the sum of their covalent radii plus 0.1 Å, and hollows of different stacking aren't told apart. Wavenumbers are with the slab held still, so by the reduced mass the stretch of a bond to one of its atoms is too low, by up to about half where that atom is much the lighter. The layer is held still too, so the stretch of a heavy atom's bond to one of its light atoms can be several times too low. The layer's copies are spectators, and whatever the equation names is added to them. Every structure has that same count, which stay whole on the slab but are arranged anew, and its energy is taken against the layer alone, as its own search arranged it, which needn't be the lowest way. What is added can squeeze the spectators into the rest of a small cell, which can cost more than on a wide face at this coverage. Only a metal atom that is added, bare or in a complex, may bond to spectators, and not if one of its ligands is their like. Any other bond to one counts as another species, and so as another step. Whether such a layer would form, or last at a process's temperature, isn't tested here.", "the_layer_alone_in_rev-vdW-DF2": {"copies_by_their_bonds": {"N to 1 Si": 6}}, "known_errors": ["Against 9 binding energies of H, O and small molecules on Ru, Rh and Ir, derived from measurements, the mean absolute error was 0.33 eV (29% of the mean size) in rev-vdW-DF2, 0.49 (43%) in r²SCAN+rVV10, 0.33 (29%) in optB88-vdW and 0.29 (25%) in RPBE. In rev-vdW-DF2, all of them were too strong. RPBE's error is mostly that of NH₃ and two alkanes, which it binds too weakly or not at all. In rev-vdW-DF2, 7 differences between them of over 0.2 eV (0.61 on average) were 25% off, and 100% had the right sign. So rev-vdW-DF2 missed our pass mark (0.2 eV and 25%, with differences under 50% off and 85% right in sign). Trends between faces are barely tested. No measured case had a halogen, a precursor or a large ligand, or was on Mo or a compound.", "In all 26 whole reactions that were checked against tabulated enthalpies (of metal halides, carbonyls and RuO₄), all four methods put the way from the gaseous precursor to the film too far uphill, by a mean 1.6 to 1.9 eV a molecule (47% to 57% of the mean size). Their spread doesn't show this error, and how it's shared among the steps is unknown.", "That check is of clean faces. Among spectators only two values were checked, water's binding among O on Ru and CO's barrier to burning among O on Rh (with 0.44 of a layer, against the measured 0.5), and the mean absolute error was 0.18 eV (20% of the mean size) in rev-vdW-DF2, 0.33 (37%) in r²SCAN+rVV10, 0.18 (21%) in optB88-vdW and 0.27 (30%) in RPBE. These are too few for a pass.", "A lower arrangement may exist. A fragment that is no step's reactant has seldom had such a start.", "Of 161 random states and tops on covered faces, a search twice as long from another seed found one lower by over 0.1 eV for 29 (18%), by 1.12 eV at most, and only a higher one for 25. It found one for 1 of the 2 that had none.", "In 14 random cases with no spin in the narrower cells, VASP's r²SCAN+rVV10 gave the saddles' heights over their two ends within 0.008 eV of this program's on average (1.0% of their mean size), and 0.04 eV at worst."], "search": "The learned potential PET-MAD relaxed 56 starts, and then 32 changes to the lowest. The starts brought the free molecule down onto the layer or into a hole in it, or took its poses from the clean face, so a lower form may lie behind a barrier. Some were set aside, as it broke up (2 starts). Another learned potential relaxed the lowest again. DFT relaxed 2 of the proposed structures.", "reaction": "IrF6(g) → IrF6*", "its_energy_eV": {"covered": {"rev-vdW-DF2": -4.71, "r²SCAN+rVV10": -5.2, "optB88-vdW": -5.15, "RPBE": -3.13, "range": "2.07 eV, 46% of their mean size (0.49 eV without RPBE)", "signs": "agree"}}, "in_rev-vdW-DF2": {"bonded": "F to 1 Si (×2)", "bonds_to_the_slab_Å": {"F2–Si(s)": [1.71], "F4–Si(s)": [1.71]}, "own_bonds_Å": {"Ir1–F2": 2.18, "Ir1–F3": 1.91, "Ir1–F4": 2.14, "Ir1–F5": 1.93, "Ir1–F6": 1.99, "Ir1–F7": 1.91}, "bader_charge_e": -2.13, "bader_charges_e": {"Ir1": 1.83, "F2": -0.82, "F3": -0.57, "F4": -0.81, "F5": -0.58, "F6": -0.63, "F7": -0.56}, "work_function_eV": {"the_layer_alone": 3.96, "with_it": 5.16}, "moment_of_the_cell_μB": 0.57, "to_the_nearest_spectators_Å": ["F3–H(l) 2.20", "F4–H(l) 2.37", "F5–H(l) 2.65"], "structure_Å": "Ir1 0.00 0.00 2.66; F2 -1.80 -0.57 1.56; F3 -0.44 -1.56 3.68; F4 0.63 1.72 1.55; F5 -1.10 1.12 3.78; F6 1.09 -1.08 1.39; F7 1.60 0.40 3.63; Si(s) -1.79 -0.83 -0.13; Si(s) 0.71 1.77 -0.15; H(l) -2.19 -2.76 3.11; H(l) 2.47 3.13 2.04; H(l) -2.82 2.97 2.96"}, "notes": ["So that value says nothing of the layer's effect, and isn't given."], "run_times": ["a search for a fragment's layers with the learned potential PET-MAD (177 atoms): 5,671 s on 16 vCPUs (AMD EPYC).", "anneals by molecular dynamics, and relaxations with a learned potential, and not DFT (150 atoms): 94 s on one shared H100.", "relaxations with a learned potential, and not DFT, 2 runs (150 to 157 atoms): 1 to 2 s each on one shared H100.", "rev-vdW-DF2 relaxation of a slab in our DFT code, 7 runs (150 to 157 atoms): 131 to 743 s each on 16 vCPUs (AMD EPYC, Intel Xeon).", "rev-vdW-DF2 single point on a slab in our DFT code, with a search for lower electronic states, 3 runs (150 to 157 atoms): 42 to 1,305 s each on 16 vCPUs (AMD EPYC, Intel Xeon).", "a search for a fragment's poses with the learned potential PET-MAD (103 atoms): 620 s on 16 vCPUs (AMD EPYC).", "a search for a fragment's poses among spectators with the learned potential PET-MAD (157 atoms): 665 s on 16 vCPUs (AMD EPYC).", "r²SCAN+rVV10 single point on a slab in our DFT code, with a search for lower electronic states, 2 runs (150 to 157 atoms): 147 to 766 s each on 16 vCPUs (AMD EPYC).", "optB88-vdW single point on a slab in our DFT code, with a search for lower electronic states, 2 runs (150 to 157 atoms): 67 to 462 s each on 16 vCPUs (AMD EPYC, Intel Xeon).", "RPBE single point on a slab in our DFT code, with a search for lower electronic states, 2 runs (150 to 157 atoms): 29 to 280 s each on 16 vCPUs (AMD EPYC).", "rev-vdW-DF2 force constants of an adsorbate by finite differences in our DFT code, 2 runs (157 atoms): 809 to 1,570 s each on 16 vCPUs (AMD EPYC, Intel Xeon)."]}